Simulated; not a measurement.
{"formula": "PdIn3", "space_group": "Pnma", "property": "optical response and colour of a metal", "method": {"name": "r²SCAN", "program": "dft", "known_error": "In our tests on 21 metals, its reflectance near 633 nm missed the measured one by 4 percentage points in the median, but by 19 to 28 in copper, TiN and AuAl₂, and in an earlier test by 38 in VN."}, "notes": ["The spectrum is that of independent particles, without local fields or spin–orbit coupling. The free electrons' damping isn't calculated, but taken as 0.1 eV. The transitions between bands are smeared by 0.1 eV, and their lifetimes, which would smooth peaks and dips, are left out.", "A reflectance is a flat surface's at normal incidence, and the colour is that of its mirror reflection in daylight. They and ε are means over polarisations. The film is free-standing and has that mean ε, and the sunlight is AM1.5G. The sphere is far smaller than the wavelength, and a value for a range is a mean over photon energy.", "The lowest plasmon is taken as the first energy at which ε₁ rises through zero with an ε₂ under 2, or under 5 if that zero is sharp. The strongest peak of energy loss can lie far higher. Over 8 eV ε₁ often grazes zero, so the plasmon can be many eV wide, and another zero could have counted. Its energy hasn't been tested against measurement."], "structure": {"cell": {"a": 7.337, "b": 8.482, "c": 5.552}, "sites": [["Pd", "4c", 0.1283, 0.25, 0.0609], ["In", "4c", 0.5048, 0.25, 0.9171], ["In", "8d", 0.1746, 0.5483, 0.8575]], "relaxed_in": "r²SCAN", "starting_structure": "a guess, made by putting other elements into a known structure and scaling its cell"}, "values": {"unscreened_plasma_energy_of_free_electrons_eV": 5.57, "least_unscreened_plasma_energy_over_polarisations_eV": 5.0, "polarisation_of_plasmon_and_onset": "along b", "lowest_plasmon_eV": 11.81, "interband_onset_eV": null, "reflectance_percent": {"450 nm": 74, "550 nm": 74, "633 nm": 74, "650 nm": 74}, "permittivity_at_633_nm": {"ε1": -20, "ε2": 28}, "interband_ε2": {"0.5 eV": 83, "0.75 eV": 72, "1 eV": 59, "1.25 eV": 52, "1.5 eV": 42, "2 eV": 27, "3 eV": 9.4, "5 eV": 5.3}, "plasmonic_quality_−ε1/ε2_at_633_nm": 0.72, "colour_CIELAB": {"L*": 89, "a*": 0, "b*": 0, "C*": 0}, "sunlight_absorbed_by_an_opaque_piece_percent": 25, "daylight_through_a_10_nm_film_percent": 15, "width_of_hyperbolic_range_eV": 0.0, "absorption_of_a_small_sphere_in_water_um2_per_um3": {"400 to 700 nm": 10, "700 to 1350 nm": 2.7}, "mean_interband_ε2_from_800_to_2500_nm": 61}, "ground_state": {"method": "r²SCAN", "program": "dft", "energy_above_hull_meV_per_atom": 47, "magnetic_order": "none"}, "notes_on_the_results": {"notes": ["The free electrons' plasma energy is 5.57 eV (5.0 along a, 6.0 along b and 5.7 along c). The plasmon is given for light polarised along b, where the crystal conducts best. With the transitions between bands, the lowest plasmon lies at 11.81 eV, where that polarisation's ε₁ rises through zero and ε₂, with the free electrons' part, is 0.59.", "For light polarised along b, the ε₂ of the transitions between bands is already over 1 at 0.3 eV, the lowest energy that is looked at, so no onset is given. A clear window, in which it stays under 1 just above the plasmon, is looked for only where the plasmon lies under 5 eV.", "At 633 nm, depending on the polarisation, it reflects 72% along a, 72% along b and 78% along c, a contrast of 6 points.", "The absorption of a small sphere of it in water has no strong, clear peak between 0.5 and 5 eV, but rises to 99 μm² per μm³ by 5 eV. The sphere's plasmon needs ε₁ near −3.5 and a small ε₂."]}, "run_times": {"this_property": ["r²SCAN single point with independent-particle optics (16 atoms, 200 k-points, 100-point k-mesh for the optics, 234 bands, k·p interpolation between the k-points): 55 s on 16 vCPUs (AMD EPYC)."]}}